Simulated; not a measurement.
{"formula": "ZrSnSe4", "space_group": "Cmc2_1", "property": "one free layer's structure and bands, and the energy to peel it off the crystal", "method": {"name": "r²SCAN+rVV10, with HSE06 for the gap that is marked so", "program": "dft", "known_error": "In our tests its exfoliation energies lay within the wide scatter of measurements for three crystals and 35% under the one measurement for a fourth, the gaps of 11 monolayers were on average a fifth narrower than tunnelling spectra give on a substrate (which itself narrows them), and the ionisation energies of three dichalcogenides were within 0.15 eV of the usual values on a substrate, so that with the narrow gaps their affinities came out 0.4 to 0.6 eV too large, while wide-gap BN's ionisation energy was 1.5 eV too small. Those tests were all without HSE06."}, "notes": ["X lies along the layer's a, and Y along its b.", "The layer's other figures leave out spin–orbit coupling.", "The shortest contact between the crystal's layers is Se–Se.", "The layer was relaxed with about 14 Å of vacuum between its images, keeping its symmetry, and wasn't tested for distortions or unstable vibrations. Its cell is converged to about 0.3% by its stress, with any steps made between relaxations in fixed cells.", "The space group and the ground state are the bulk crystal's, as are the sizes of the errors in the later notes, though their warnings about the method hold for the layer too."], "caution": "Some of these results are doubtful; see the notes after them.", "values": {"exfoliation_energy_meV_per_Å2": 19.7, "exfoliation_energy_meV_per_atom": 68, "layer_band_gap_eV": 1.11, "layer_gap_is_direct": null, "layer_least_direct_gap_eV": 1.18, "layer_least_direct_gap_at": "Γ", "layer_band_gap_hse06_eV": 1.46, "layer_band_gap_with_spin_orbit_eV": 1.09, "layer_ionisation_energy_eV": 5.24, "layer_electron_affinity_eV": 4.13, "layer_magnetic_order": "none", "layer_thickness_between_outermost_nuclei_Å": 7.11, "layer_strain_when_freed_percent": {"least": -0.3, "greatest": -0.1}, "layer_spacing_in_the_crystal_Å": 7.69, "shortest_contact_between_layers_Å": 3.72}, "structure": {"free_layer": {"layer_group_in_its_standard_setting": "pm2_1n", "cell": {"a": 3.799, "b": 10.865, "gamma": 90.0}, "columns": ["element", "x", "y", "height_Å"], "atoms": [["Zr", 0.5, 0.5095, -1.578], ["Zr", 0.0, 0.0095, 1.578], ["Sn", 0.0, 0.2083, -0.516], ["Sn", 0.5, 0.7083, 0.516], ["Se", 0.0, 0.492, -3.557], ["Se", 0.0, 0.6805, -2.399], ["Se", 0.5, 0.2503, -2.26], ["Se", 0.5, 0.9409, -0.28], ["Se", 0.0, 0.4409, 0.28], ["Se", 0.0, 0.7503, 2.26], ["Se", 0.5, 0.1805, 2.399], ["Se", 0.5, 0.992, 3.557]], "relaxed_in": "r²SCAN+rVV10"}, "bulk_crystal": {"cell": {"a": 3.811, "b": 15.375, "c": 10.879}, "sites": [["Zr", "4a", 0, 0.1478, 0], ["Sn", "4a", 0, 0.2817, 0.2004], ["Se", "4a", 0, 0.1058, 0.7437], ["Se", "4a", 0, 0.2304, 0.4333], ["Se", "4a", 0, 0.4049, 0.6703], ["Se", "4a", 0, 0.4818, 0.4831]], "relaxed_in": "r²SCAN+rVV10", "starting_structure": "a calculated one from the Alexandria database"}}, "ground_state": {"method": "r²SCAN+rVV10", "program": "dft", "energy_above_hull_meV_per_atom": 49, "magnetic_order": "none"}, "notes_on_the_results": {"notes": ["The layer's gap comes out indirect, with its valence top at a point 0.1 of the way from Γ to X and its conduction bottom at Y, but by under 0.1 eV, too little for the method to settle.", "In HSE06, by the DFT code, at the same positions and without spin–orbit coupling, the layer's gap is 1.46 eV, direct or nearly so. The crystal's gap in HSE06 is 1.03 eV.", "In the DFT code's r²SCAN+rVV10, the layer's gap is 1.09 eV with spin–orbit coupling and 1.11 eV without.", "The remaining notes are on the crystal's structure and ground state.", "At its size, the gap in r²SCAN+rVV10 is typically 20 to 40% too narrow, by our tests, and can be under half the real one."]}, "run_times": {"this_property": ["r²SCAN+rVV10 single point, 8 runs (12 atoms): from 18 s (18 k-points, cell with vacuum) to 83 s (120 k-points) on 4 vCPUs (Intel Xeon), summing to 7.2 min.", "r²SCAN+rVV10 single point, 2 runs (12 atoms, 120 k-points): 12 to 19 s each on 16 vCPUs.", "r²SCAN+rVV10 relaxation in a fixed cell, 4 runs (12 atoms, 24 k-points, cell with vacuum, 5 steps): 11 to 52 s each on 16 vCPUs, summing to 88 s.", "r²SCAN+rVV10 single point with band energies, 4 runs (12 atoms, cell with vacuum): from 19 s (12 k-points, bands at 24 k-points) to 25 s (18 k-points, bands at 24 k-points) on 16 vCPUs, summing to 87 s.", "HSE06 single point with band energies (12 atoms, 10 k-points, bands at 3 k-points, cell with vacuum): 29 s on 32 vCPUs (AMD EPYC).", "HSE06 single point with band energies (12 atoms, 81 k-points, bands at 3 k-points): 51 s on 16 vCPUs (AMD EPYC).", "r²SCAN+rVV10+SOC single point with band energies (12 atoms, 10 k-points, bands at 14 k-points, cell with vacuum): 57 s on 16 vCPUs (AMD EPYC).", "Together these used 2.1 vCPU-hours."]}}